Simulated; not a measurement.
{"formula": "TiFeIrGa", "space_group": "F-43m", "property": "barrier to an atom's migration", "of": {"atom": "Fe", "mechanism": "vacancy", "path": "the easiest"}, "method": {"name": "r²SCAN in a supercell, on paths from nudged elastic bands in the learned potential PET-OMat", "program": "The DFT code, with UPET 0.3.1 and ASE 3.30 for the paths", "known_error": "Neutral vacancies in crystals with a gap weren't tested against measurements, but plain r²SCAN missed 15 measured barriers of other vacancies by 0.12 eV on average; the highest of those barriers is about 0.6 eV; none of those tests was on a magnet."}, "notes": ["The barrier is the least energy, above the lowest form of one isolated vacancy, at which the hops that were found join into an endless path. The energy to make the vacancy, its binding to other defects, and zero-point motion are left out.", "The supercell has 128 atoms and repeats every 11.9 Å, with the crystal's lattice held. The supercell is neutral, but its vacancy may pass charge to the crystal's bands, and a real one may be charged.", "The potential's own figures and the size corrections come from structures that the learned potential PET-OMat relaxed and DFT didn't. The potential was trained on PBE.", "Each energy has its own size correction, for the strain between the defect and its periodic copies, which the potential finds in a cell of 256 atoms.", "Fixed settings of the search for hops, unless a run says otherwise: BFGS relaxes the defect's forms to 0.015 eV/Å or for 150 steps, whichever comes first. Each hop is first relaxed halfway along, in up to 5 of the roomiest ways past the atoms in between. Only hops that may bear on a barrier, and a few more, get a band, by one of those ways. Another way gets one only if its middle lies below that band's top, so a lower way can be missed. A band starts with 5 to 9 images between its ends, and has springs of 1 eV/Å² and the improved tangent. FIRE moves it to 0.3 eV/Å or for 25 steps, and then, with its top image climbing and looser limits for the others, to 0.04 eV/Å or for 80 steps. A band that passes a resting place is split there. A top image that hasn't settled is then moved on its own, by BFGS. A hop is given up if its ends relax to other places, if over 0.12 eV/Å is left on its top image, or if an atom jumps over 2.2 Å between images. In a larger cell BFGS relaxes each form and saddle to 0.01 eV/Å or for 110 steps, with a saddle kept from moving along its unstable mode, or along its band if none is found. It counts as lost there if its fastest atom's distance to one of its 4 nearest neighbours changes by over 0.3 Å. Any band still running 120 minutes into the search is stopped, and so is any relaxation at 180 minutes.", "Fixed settings of the denser bands in PET-OMat: up to 12 hops that still have no saddle, and may decide the easiest path or the barrier that was asked for, get such bands from two starts, and keep the lower. Those have 7 to 35 images between their ends, whatever number the run has set, and springs of 5 eV/Å². FIRE moves them whole for up to 250 steps, and only then do their top images climb, by BFGS. They are given up 220 minutes into the search, and in this potential the search's other two limits on time are 180 minutes longer than usual.", "Fixed settings of DFT's correction of a hop: it takes up to 10 quasi-Newton steps, which start from the potential's force constants and move no atom over 0.2 Å. They end once the next is predicted to change the energy by under 0.02 eV, or 0.06 after the last that is allowed, and that change is added. A saddle whose first forces reach 0.15 eV/Å (rms) is also tested by a step off it, if any step is left.", "The values leave out spin–orbit coupling.", "The remaining notes are on the crystal's structure and ground state.", "r²SCAN puts the magnetic metals Cr, Fe and Co too low in energy beside many of their compounds, so one that has been made can seem unstable, most of all where that element is among its competing phases.", "The ground state's two gaps alone don't show whether spin–orbit coupling has inverted the bands.", "r²SCAN can choose the wrong magnetic order, or give one to a crystal that really has none."], "caution": "Some of these results are doubtful; see the notes after them.", "structure": {"cell": {"a": 5.968}, "sites": [["Ti", "4a", 0, 0, 0], ["Fe", "4c", 0.25, 0.25, 0.25], ["Ir", "4d", 0.75, 0.75, 0.75], ["Ga", "4b", 0.5, 0.5, 0.5]], "relaxed_in": "r²SCAN", "starting_structure": "a calculated one from the Alexandria database"}, "values": {"barrier_by_its_own_sites_alone_eV": 6.38, "path_crosses_the_crystal": "in all three directions", "hops_calculated_in_DFT": [{"between": "two Fe sites", "length_Å": 4.22, "direction": "along ⟨110⟩", "saddle_above_the_lowest_form_eV": 6.38}], "neighbours_of_the_moving_atom": {"at_the_limiting_saddle": "1 Ti at 2.00 Å and 1 Ga at 2.09 Å", "nearest_other_atom_there": "Ir at 2.32 Å", "nearest_Ti_there_had_they_not_moved": "1.60 Å", "nearest_Ti_when_it_is_on_its_lattice_site": "4 at 2.58 Å"}, "size_correction_in_the_barrier_eV": -0.12, "by_the_learned_potential_alone": {"barrier_by_its_own_sites_alone_eV": 6.41, "energies_along_the_limiting_hop_without_size_correction_eV": [0.0, 0.27, 1.23, 3.06, 5.3, 6.53, 5.31, 3.1, 1.25, 0.26, 0.0], "limiting_hop_bows_by_Å": 0.0}}, "ground_state": {"method": "r²SCAN", "program": "dft", "energy_above_hull_meV_per_atom": 46, "magnetic_order": "antiferromagnetic"}, "notes_on_the_results": {"notes": ["Only hops between Fe's own sites were tried, and the limiting one is 4.22 Å long, while Ir has like sites 2.98 Å from them. A path by way of those is probably lower, so this needn't be Fe's real barrier. In three zinc-blende alloys, an ion's barrier by such long hops was 1.7 to 2.3 times that by short ones, at a composition where it had most of the sites.", "The supercell's net moment is 0.3 μB with the vacancy at rest, and 2.8 at the saddle, where the moving Fe has 2.3. Each was started from one pattern of spins, and other states of the spins or orbitals, which weren't searched, could shift the barrier. Hops that differ only in the spins of their two sites count as one, so another of them may be lower.", "On the potential's vacancy and saddle, r²SCAN found forces of 0.13 eV/Å (rms). Relaxing them in r²SCAN moved atoms by up to 0.03 Å. That took 1 step for the vacancy and 1 step for the saddle.", "For such a defect a potential can be much farther from DFT than for a simple ion in a salt. The potential's own barrier is rough, as any over 3 eV is, since a potential learns few cells that are so squeezed. PET-OMat takes no spins as input, and learned mostly from parallel ones.", "In the supercell the potential has 6.53 eV for the saddle that limits its own easiest path, and on the same structures, with no atom moved, a second potential, MACE-MPA-0, has 6.07 eV.", "The search follows a limited number of forms and hops, and can miss a lower path. Of 2 candidate hops, 1 was followed to a saddle. The search dropped 1 of the 2 beforehand, for lying over about 5 eV halfway or for sliding to another resting place.", "The remaining notes are on the crystal's structure and ground state.", "Calculated moments can open a gap as narrow as this crystal's in one that is really a metal, as r²SCAN's do in TaSe₂, though a real gap may also be wider."]}, "run_times": {"this_property": ["The learned potential PET-OMat, relaxations and nudged elastic bands for a vacancy's hops, then single points of the smaller cell in MACE-MPA-0 (127 atoms, at least 1 path, minima and saddles relaxed again with 255 atoms): 8.2 min on 16 vCPUs (Intel Xeon).", "The learned potential PET-OMat, finite-difference Hessian to precondition DFT's steps, 2 runs (127 atoms): 2.3 to 2.5 min each on 4 vCPUs (AMD EPYC).", "r²SCAN single point, 4 runs (127 atoms, 4 k-points, spin-polarised): 55 s to 2.7 min each on 16 vCPUs (AMD EPYC), summing to 6.3 min.", "Together these used 4.2 vCPU-hours."]}}